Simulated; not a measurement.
{"formula": "TbCu3Fe4O12", "space_group": "Im-3", "property": "dielectric response", "method": {"name": "r²SCAN+U (U = 2.5 eV on Fe) finite displacements for the vibrations and the Born charges, by forces and Berry phases, and PBEsol+U (U = 3.5 eV on Fe) perturbation theory for the electronic permittivity, at 0 K, in its magnetic order", "program": "our DFT code", "known_error": "In our tests on magnetic insulators, nearly all with a U, PBEsol's electronic permittivity on its own structures was typically 17% above the measured one (17 crystals, whose mean errors ran from 5 to 40%), and in CrN, where it stood in as it does here, both permittivities were about 35% above those of one measured film, but no tested crystal had 4f in the core."}, "notes": ["The indices and the reflectance, at normal incidence, hold well below the gap and above the vibrations, and the polarisability is by Clausius and Mossotti's relation.", "Tensors have x along a and y in the plane of a and b, and a Born tensor is that of the atom at its site's listed position, with a row for each direction of the field.", "The listed frequencies are harmonic, at Γ and transverse, with each degenerate set given once. Stability away from Γ wasn't calculated.", "The remaining notes are on the crystal's structure and ground state.", "The measured crystal that matches it was made under high pressure, and may be only metastable at normal pressure.", "Tb is calculated as trivalent, with its 4f electrons held in the core, so their moment and levels are left out. Its PAW file is pslibrary's, regenerated with an added f projector that was set by agreement with VASP.", "r²SCAN binds monovalent Cu in oxides too weakly against divalent Cu and the metal, by about 0.1 eV for each Cu atom in our test against measurement. So it makes Cu₂O unstable against CuO and Cu, though the real one is stable. Tb's filled 4f level can really lie above the anions' bands, and narrow the gap greatly.", "In our tests on oxides, the gap in r²SCAN with a U missed measured ones by 0.5 eV on average, and was about as often too wide as too narrow.", "r²SCAN+U can choose the wrong magnetic order, or give one to a crystal that really has none."], "caution": "Some of these results are doubtful; see the notes after them.", "values": {"static_permittivity": 34.7, "electronic_permittivity": 15.1, "ionic_permittivity": 19.5, "refractive_index": 3.89, "principal_refractive_indices": [3.892, 3.892, 3.892], "birefringence": 0.0, "reflectance_below_the_gap": 0.35, "electronic_polarisability_Å3_per_formula_unit": 39.4, "static_permittivity_tensor": [[34.7, 0, 0], [0, 34.7, 0], [0, 0, 34.7]], "electronic_permittivity_tensor": [[15.1, 0, 0], [0, 15.1, 0], [0, 0, 15.1]], "born_charges_e": [{"site": "Tb", "mean": 4.28}, {"site": "Cu", "mean": 2.01, "tensor": [[3.34, 0, 0], [0, 1.23, 0], [0, 0, 1.46]]}, {"site": "Fe", "mean": 4.55, "tensor": [[4.55, -0.82, 0.29], [0.29, 4.55, -0.82], [-0.82, 0.29, 4.55]]}, {"site": "O", "mean": -2.37, "tensor": [[-3.07, 0, 0], [0, -1.74, 0.62], [0, 0.89, -2.32]]}], "infrared_active_frequencies_cm-1": [69, 151, 174, 233, 278, 310, 335, 418, 497, 589, 608], "permittivity_that_each_adds": [8.51, 0.49, 0.03, 1.29, 3.87, 0.05, 0.4, 0.77, 3.97, 0.1, 0.02], "other_optical_frequencies_cm-1": [164, 208, 232, 342, 440, 459, 483, 494, 517, 568, 594, 603], "highest_polar_longitudinal_frequency_cm-1": 610}, "structure": {"cell": {"a": 7.367}, "sites": [["Tb", "2a", 0, 0, 0], ["Cu", "6b", 0, 0.5, 0.5], ["Fe", "8c", 0.25, 0.25, 0.25], ["O", "24g", 0, 0.1649, 0.3086]], "relaxed_in": "r²SCAN+U (U = 2.5 eV on Fe)", "starting_structure": "a measured one from the Crystallography Open Database"}, "ground_state": {"method": "r²SCAN+U", "program": "our DFT code", "energy_above_hull_meV_per_atom": 19, "magnetic_order_without_4f_moments": "antiferromagnetic"}, "notes_on_the_results": {"notes": ["Perturbation theory here doesn't take r²SCAN with spin, so the electronic permittivity is PBEsol+U's, on the same structure. HSE06 gave no electronic permittivity. The response to a field didn't converge with the k-points of our usual mesh, and no finer one was run. So PBEsol stood in for HSE06, with a U of 3.5 eV on Fe. In our tests PBEsol+U's value was 8 to 34% above HSE06's in seven magnets, and 81% in one with a narrow gap, so it doesn't compare well with another crystal's in HSE06.", "Of the 19.5 that the ions add to the mean permittivity, 8.51 comes from the vibration at 69 cm⁻¹ (kinetic energy 66% Tb, 13% Fe, 10% Cu and 10% O), 3.97 from that at 497 cm⁻¹ (86% O) and 3.87 from that at 278 cm⁻¹ (53% O and 40% Fe). The polar vibrations' mean frequency, weighted by what each adds and taken over inverse squares, is 101 cm⁻¹.", "The lowest optical vibration's kinetic energy is 66% Tb, 13% Fe, 10% Cu and 10% O, and the highest one's 88% O and 11% Cu.", "With so narrow a gap the electronic permittivity can be far off.", "Whether it has a gap depends on its magnetic state, since it is a metal in at least one other that was tried.", "The structure's symmetry forbids piezoelectricity.", "For comparison, the crystal was relaxed again and calculated wholly in PBEsol, with a U of 3.5 eV on Fe. Its volume there is 0.7% smaller. Its gap on the k-mesh is then 0.64 eV. That gives a mean electronic permittivity of 15.85 and a static one of 36.9, with the lowest vibration at 69 cm⁻¹. That relaxation, and any run in PBEsol with phonons or Berry phases, count in this record's times, but not in its values.", "A separate calculation in HSE06, on the structure that is given, and free to go on to a finer k-mesh, gave a mean electronic permittivity of 7.81. HSE06 was usually the nearer to measurement in our tests on magnets, so this record's electronic permittivity and indices may be too high by more than its known error says. But with so narrow a gap HSE06's can be far off too."]}, "run_times": {"this_property": ["Our DFT code, r²SCAN+U finite-difference Γ-point phonons with their ground state (40 atoms, 54 k-points, spin-polarised): 20 min on 16 vCPUs (AMD EPYC).", "Our DFT code, r²SCAN+U single point with Berry-phase polarisation, 9 runs (40 atoms, 5×5×5 k-mesh, spin-polarised): 25 s to 4.0 min each on 16 vCPUs (AMD EPYC), summing to 24 min.", "Our DFT code, HSE06 single point (40 atoms, 3×3×3 k-mesh, spin-polarised): 5.3 min on 16 vCPUs (AMD EPYC).", "Our DFT code, HSE06 DFPT permittivity and Born charges with their ground state (40 atoms, 3×3×3 k-mesh, spin-polarised): 37 min on 32 vCPUs (Intel Xeon).", "Our DFT code, PBEsol+U single point (40 atoms, 3×3×3 k-mesh, spin-polarised): 20 s on 4 vCPUs (AMD EPYC).", "Our DFT code, PBEsol+U single point, 3 runs (40 atoms, spin-polarised): from 15 s (5×5×5 k-mesh) to 21 s (128 k-points) on 16 vCPUs (AMD EPYC), summing to 55 s.", "Our DFT code, PBEsol+U single point with band energies, 4 runs (40 atoms, 5×5×5 k-mesh, spin-polarised): from 19 s (bands at 9 k-points) to 33 s (bands at 37 k-points) on 16 vCPUs (AMD EPYC), summing to 1.7 min.", "Our DFT code, PBEsol+U DFPT permittivity and Born charges with their ground state (40 atoms, 5×5×5 k-mesh, 8×8×8 k-mesh for the field's response in a reduced basis, spin-polarised): 7.9 min on 32 vCPUs (AMD EPYC).", "Our DFT code, PBEsol+U relaxation (40 atoms, 54 k-points, spin-polarised, 6 steps): 73 s on 16 vCPUs (AMD EPYC).", "Our DFT code, PBEsol+U DFPT Γ-point phonons, permittivity and Born charges with their ground state (40 atoms, 5×5×5 k-mesh, 8×8×8 k-mesh for the field's response in a reduced basis, spin-polarised): 67 min on 32 vCPUs (Intel Xeon).", "Together these used 74 vCPU-hours."]}}